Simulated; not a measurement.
{"formula": "SrNi2Ge", "space_group": "P6_3/mmc", "property": "orbital make-up of the electronic states", "method": {"name": "r²SCAN, with Löwdin's projections of the states", "program": "our DFT code", "known_error": "In our tests on 61 crystals, our DFT code and VASP agreed within 0.05 eV on a centre and 1 point on a share nine times in ten, but another choice of orbitals often changes a share by 10 to 60% of itself, and typically moves a centre by 0.1 eV, or by 0.3 for an early metal's d and 0.7 for a metal's p."}, "notes": ["Our DFT code projects the states on free atoms' orbitals, made orthogonal by Löwdin's method, and our own script averages over energy, so counts and shares are approximate.", "A shell's centre is the mean energy of the middle 80% of its filled states, over all its element's atoms, and its marks are the means around their 10% and 90% points. Its count includes its share of the bonds, so a formally empty shell has one too.", "Energies are from the Fermi level, and states are counted down to −12 eV, or −17 for Ge 4s and Ge 4p. A shell may have gaps between its marks, so its centre is a mean and needn't be a level. Weight in a distant band can pull a mark far out, and the centre too.", "Densities of states are of both spins, and are converged to about 5%, except beside narrow peaks and in dips. Those at the Fermi level are averaged over about 0.1 eV, so beside a steep edge they take in its tail.", "The rest of the states lies in shells that aren't named, such as most elements' outer s, or in no orbital, as between the atoms. Most metals' empty p shells aren't projected on, so their neighbours' counts and shares take in part of that weight.", "The empty d shell of Sr is projected on for the shares, and not for the counts.", "The d shell of Sr is wide enough to take in part of the neighbours' states, so its weight at the Fermi level can be too high."], "structure": {"cell": {"a": 4.092, "c": 10.502}, "sites": [["Sr", "2c", "1/3", "2/3", 0.25], ["Ni", "4f", "1/3", "2/3", 0.5329], ["Ge", "2a", 0, 0, 0]], "relaxed_in": "r²SCAN", "starting_structure": "a calculated one from the Materials Project"}, "values": {"filled_shells": {"Ni 3d": {"electrons_per_atom": 9.0, "centre_eV": -1.86, "lower_mark_eV": -3.4, "upper_mark_eV": -0.8}, "Ge 4s": {"electrons_per_atom": 1.5, "centre_eV": -9.42, "lower_mark_eV": -10.4, "upper_mark_eV": -5.6}, "Ge 4p": {"electrons_per_atom": 3.6, "centre_eV": -3.45, "lower_mark_eV": -5.4, "upper_mark_eV": -0.8}}, "states_at_the_fermi_level_per_eV_per_atom": 0.55, "mean_states_per_eV_per_atom_in_ranges_from_the_fermi_level": {"−1.5 to 0 eV": 1.32, "−0.3 to 0 eV": 0.61, "0 to 0.3 eV": 0.55, "0 to 1.5 eV": 0.54}, "shares_at_the_fermi_level_percent": {"Ni 3d": 54, "Ge 4p": 18, "Sr 4d": 14, "Ge 4s": 1, "the rest": 13}, "states_at_the_fermi_level_per_eV_per_atom_of_its_element": {"Sr 4d": 0.3, "Ni 3d": 0.59, "Ge 4s": 0.022, "Ge 4p": 0.4}}, "ground_state": {"method": "r²SCAN", "program": "our DFT code", "energy_above_hull_meV_per_atom": 2, "magnetic_order": "none"}, "notes_on_the_results": {"notes": ["Within 1.5 eV of the Fermi level the density of states, per eV and atom and averaged over about 0.1 eV, is highest (3.14) at −1.05 eV. It stays above half of that from −1.33 to −0.88 eV. Within 1.5 eV of the Fermi level it is lowest (0.42) at the upper end of that range."]}, "run_times": {"this_property": ["Our DFT code, r²SCAN single point with density of states, 2 runs (8 atoms, 400 k-points, 2,527-point k-mesh for the density of states): 7 to 12 s each on 16 vCPUs (AMD EPYC).", "Of these, the runs added for the analysis of the shells used 1.9 vCPU-minutes.", "Of these, the runs added for the analysis of the Fermi level used 3.2 vCPU-minutes."]}}